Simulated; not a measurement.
{"formula": "Bi3AsTe3", "space_group": "P2_1/m", "property": "band gap", "method": {"name": "HSE06, without phonons or spin–orbit coupling, but for the values that name the coupling", "program": "dft"}, "notes": ["HSE06's band edges were sought on its k-mesh, at points where the ground state's bands lie at or near their edges, and where its own levels pointed to a narrower gap. So a place that symmetry doesn't fix is usually taken from those bands, and is only rough.", "The change that spin–orbit coupling makes to the gap is from HSE06 made self-consistent with it.", "In our tests on 16 gaps under 4 eV, HSE06 with the coupling was 0.2 eV narrower than measured on average, and it can be 1 eV narrower in an ionic crystal.", "Coordinates of k are in the reciprocal axes of the conventional cell."], "caution": "Some of these results are doubtful; see the notes after them.", "values": {"band_gap_eV": 0.38, "gap_type": "indirect", "valence_top_at": "near k = (0.47, 0.04, −0.31)", "conduction_bottom_at": "near k = (0.08, 0, −0.09)", "least_direct_gap_eV": 0.5, "least_direct_gap_at": "near k = (0.09, 0, 0.34)", "band_gap_with_spin_orbit_eV": 0.0}, "structure": {"cell": {"a": 8.811, "b": 4.335, "c": 12.25, "beta": 90.6}, "sites": [["Bi", "2e", 0.0887, 0.25, 0.372], ["Bi", "2e", 0.1245, 0.25, 0.8703], ["Bi", "2e", 0.6139, 0.25, 0.3596], ["As", "2e", 0.1251, 0.25, 0.6265], ["Te", "2e", 0.1377, 0.25, 0.1291], ["Te", "2e", 0.6235, 0.25, 0.1186], ["Te", "2e", 0.6249, 0.25, 0.6332]], "relaxed_in": "r²SCAN+rVV10", "starting_structure": "a calculated one from the Alexandria database"}, "ground_state": {"method": "r²SCAN+rVV10", "program": "dft", "energy_above_hull_meV_per_atom": 73, "band_gap_eV": 0.26, "band_gap_with_spin_orbit_eV": 0.0, "magnetic_order": "none"}, "notes_on_the_results": {"notes": ["With the coupling, any gap is under 0.05 eV.", "The remaining notes are on the crystal's structure and ground state.", "The crystal's strongest bonds, judged by their lengths, formed layers before its relaxation, and now form a three-dimensional network."], "on_the_method": {"known_error": "In our tests on 27 semiconductors to which it gave under 1 eV, HSE06 missed the measured gap by 0.2 eV on average."}}, "run_times": {"this_property": ["HSE06 single point with band energies, 4 runs (14 atoms, 30 k-points): from 28 s (bands at 9 k-points) to 43 s (bands at 13 k-points) on 32 vCPUs (AMD EPYC), summing to 2.1 min.", "HSE06 single point with band energies, 8 runs (14 atoms): from 32 s (8 k-points, bands at 11 k-points) to 59 s (20 k-points, bands at 13 k-points) on 16 vCPUs, summing to 6.3 min.", "HSE06+SOC single point with band energies (14 atoms, 20 k-points, bands at 3 k-points): 46 min on 16 vCPUs (AMD EPYC).", "Together these used 15 vCPU-hours."]}}